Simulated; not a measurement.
{"formula": "Sr4Ru3O10", "space_group": "I4/mmm", "property": "Bader charges", "method": {"name": "r²SCAN, with Bader's analysis of the density", "program": "our DFT code", "known_error": "In our tests on over 100 crystals, our DFT code's and VASP's mean charges of an element differed by 0.01 e in the median, and by about 0.3 e at most, in perchlorates, where our DFT code's match a calculation with all the electrons."}, "notes": ["Sites are numbered by element in the order of the structure's list, and are given only where an element's atoms differ by 0.05 e or more.", "A Bader charge is not an oxidation state: in a salt it's usually smaller, and in an alloy it also counts how the atoms share the space.", "Our own script averages the atoms' charges, and gives any maximum of the density on a bond between two like atoms of a non-metal or metalloid to those atoms.", "Electrons between the atoms, as in an electride, count as an atom's unless the density has a maximum there.", "The remaining notes are on the crystal's structure and ground state.", "Without a U, r²SCAN can turn an insulating oxide or halide with moments into a metal.", "r²SCAN can give a metal moments that are too large, or that the real one lacks, and can choose the wrong order."], "caution": "The crystal's structure or ground state is in some doubt; see the notes after the results.", "structure": {"cell": {"a": 3.929, "c": 28.294}, "sites": [["Sr", "4e", 0, 0, 0.2975], ["Sr", "4e", 0, 0, 0.4309], ["Ru", "2a", 0, 0, 0], ["Ru", "4e", 0, 0, 0.1407], ["O", "4c", 0, 0.5, 0], ["O", "4e", 0, 0, 0.0691], ["O", "4e", 0, 0, 0.2113], ["O", "8g", 0, 0.5, 0.1393]], "relaxed_in": "r²SCAN", "starting_structure": "a calculated one from the Alexandria database"}, "values": {"mean_charges_e": {"Sr": 1.62, "Ru": 1.85, "O": -1.2}, "charges_of_unlike_sites_e": {"Ru1": 1.9, "Ru2": 1.82, "O1": -1.17, "O2": -1.18, "O3": -1.3, "O4": -1.18}, "mean_basin_volumes_Å3": {"Sr": 16.0, "Ru": 10.1, "O": 12.4}}, "ground_state": {"method": "r²SCAN", "program": "our DFT code", "energy_above_hull_meV_per_atom": 11, "magnetic_order": "ferromagnetic", "kind_of_order_is_decided_in_this_method": false}, "notes_on_the_results": {"notes": ["The remaining notes are on the crystal's structure and ground state.", "The crystal lies 11 meV per atom above another structure of this formula, a measured one (COD 1531229) in space group Cmce.", "The magnetic order is undecided, since the lowest states are too close to rank with confidence.", "The ground state leaves out spin–orbit coupling, which is strong on Ru, and can change or remove the moments, and with them the order and any gap."]}, "run_times": {"this_property": ["Our DFT code, r²SCAN single point with Bader charges (17 atoms, 400 k-points, spin-polarised): 26 s on 16 vCPUs (AMD EPYC)."]}}